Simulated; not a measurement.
{"formula": "Cd2OS", "space_group": "I-42d", "property": "barrier to an ion's migration", "of": {"ion": "O", "charge": -2, "mechanism": "vacancy", "path": "the easiest"}, "method": {"name": "HSE06 in a supercell, on paths from nudged elastic bands in the learned potential PET-MAD", "program": "The DFT code, with UPET 0.3.1 and ASE 3.30 for the paths", "known_error": "In our tests on 21 barriers of charged defects in insulators, nearly all of them vacancies, HSE06 missed the measured one by 0.16 eV on average and was too low in 17, where r²SCAN missed by 0.13 eV."}, "notes": ["The barrier is the least energy, above the lowest form of one isolated vacancy, at which the hops that were found join into an endless path. The energy to make the vacancy, its binding to other defects, and zero-point motion are left out.", "The supercell has 64 atoms and repeats every 11.0 Å, with the crystal's lattice held. The vacancy is made by removing O²⁻, against a uniform background charge, so no polaron goes with it. The lattice is r²SCAN's, and HSE06's own could give another barrier. The potential has no notion of charge, so its own energies may be those of another charge.", "The potential's own figures come from structures that the learned potential PET-MAD relaxed and DFT didn't. The potential was trained on r²SCAN, and has no notion of charge.", "HSE06 samples the supercell's whole zone with a mesh of 9 k-points.", "The search follows a limited number of forms and hops, and can miss a lower path.", "Fixed settings of the search for hops, unless a run says otherwise: BFGS relaxes the defect's forms to 0.015 eV/Å or for 150 steps, whichever comes first. Each hop is first relaxed halfway along, in up to 5 of the roomiest ways past the atoms in between. Only hops that may bear on a barrier, and a few more, get a band, by one of those ways. Another way gets one only if its middle lies below that band's top, so a lower way can be missed. A band starts with 5 to 9 images between its ends, and has springs of 1 eV/Å² and the improved tangent. FIRE moves it to 0.3 eV/Å or for 25 steps, and then, with its top image climbing and looser limits for the others, to 0.04 eV/Å or for 80 steps. A band that passes a resting place is split there. A top image that hasn't settled is then moved on its own, by BFGS. A hop is given up if its ends relax to other places, if over 0.12 eV/Å is left on its top image, or if an atom jumps over 2.2 Å between images. In a larger cell BFGS relaxes each form and saddle to 0.01 eV/Å or for 110 steps, with a saddle kept from moving along its unstable mode, or along its band if none is found. It counts as lost there if its fastest atom's distance to one of its 4 nearest neighbours changes by over 0.3 Å. Any band still running 120 minutes into the search is stopped, and so is any relaxation at 180 minutes.", "Fixed settings of the denser bands in PET-MAD: up to 12 hops that still have no saddle, and may decide the easiest path or the barrier that was asked for, get such bands from two starts, and keep the lower. Those have 7 to 35 images between their ends, whatever number the run has set, and springs of 5 eV/Å². FIRE moves them whole for up to 250 steps, and only then do their top images climb, by BFGS. They are given up 220 minutes into the search, and in this potential the search's other two limits on time are 180 minutes longer than usual.", "Fixed settings of DFT's correction of a hop: it takes up to 10 quasi-Newton steps, which start from the potential's force constants and move no atom over 0.2 Å. They end once the next is predicted to change the energy by under 0.02 eV, or 0.06 after the last that is allowed, and that change is added. A saddle whose first forces reach 0.15 eV/Å (rms) is also tested by a step off it, if any step is left. HSE06 takes its own such steps after the semilocal functional's, from that one's geometry and force constants wherever it has settled the cell.", "The remaining notes are on the crystal's structure and ground state.", "The gap of an oxide of Zn, Cd, In or tetravalent Sn in r²SCAN is often half the real one."], "caution": "Some of these results are doubtful; see the notes after them.", "structure": {"cell": {"a": 5.477, "c": 10.806}, "sites": [["Cd", "8d", 0.1973, 0.25, 0.125], ["O", "4a", 0, 0, 0], ["S", "4b", 0, 0, 0.5]], "relaxed_in": "r²SCAN", "starting_structure": "a calculated one from the Alexandria database"}, "values": {"barrier_eV": 1.75, "path_crosses_the_crystal": "in all three directions", "hops_calculated_in_DFT": [{"between": "two O sites", "length_Å": 3.85, "direction": "along ⟨201⟩", "saddle_above_the_lowest_form_eV": 1.75}], "neighbours_of_the_moving_ion": {"at_the_limiting_saddle": "1 Cd at 2.09 Å", "nearest_other_atom_there": "Cd at 2.55 Å", "nearest_Cd_there_had_they_not_moved": "1.72 Å", "nearest_Cd_when_it_is_on_its_lattice_site": "4 at 2.21 Å"}, "by_the_learned_potential_alone": {"barrier_without_size_correction_eV": 1.76, "energies_along_the_limiting_hop_without_size_correction_eV": [0.0, 0.43, 0.63, 1.43, 1.76, 1.45, 0.73, 0.37, 0.01], "limiting_hop_bows_by_Å": 0.7}}, "ground_state": {"method": "r²SCAN", "program": "dft", "energy_above_hull_meV_per_atom": 72, "magnetic_order": "none"}, "notes_on_the_results": {"notes": ["The barrier isn't corrected for the strain between the defect and its periodic copies, which is often worth 0.1 eV. The potential's correction, from a cell of 320 atoms (20.4 Å), wasn't applied, since not every form and saddle could be followed into that cell. By a sum over point charges, the charge's interaction with its copies makes the barrier too high by about 0.6 eV divided by the static permittivity, which wasn't calculated.", "For comparison, r²SCAN by the DFT code puts the limiting saddle 1.52 eV above the same form of the vacancy, in the same supercell, where HSE06 has 1.75.", "On the vacancy as r²SCAN had relaxed it, HSE06 found forces of 0.07 eV/Å (rms), and took 1 step, which moved atoms by up to 0.05 Å. On the saddle as r²SCAN had relaxed it, HSE06 found forces of 0.06 eV/Å (rms), and took 1 step, which moved atoms by up to 0.09 Å.", "Of 2 candidate hops, the potential has a finished band for 1. Those with no finished band include one of 5.48 Å along a, whose roughly relaxed middle lies at 2.50 eV.", "In the supercell the potential has 1.76 eV for the saddle that limits its own easiest path, and on the same structures, with no atom moved, a second potential, PET-OMat, has 2.49 eV."]}, "run_times": {"this_property": ["HSE06 single point (8 atoms, 75 k-points): 16 s on 16 vCPUs (AMD EPYC).", "HSE06 single point, 4 runs (63 atoms, 9 k-points, charged cell): 79 s to 2.5 min each on 32 vCPUs (AMD EPYC), summing to 7.6 min.", "r²SCAN single point (8 atoms, 75 k-points): 10 s on 4 vCPUs (Intel Xeon Platinum 8259CL).", "The learned potential PET-MAD, relaxations and nudged elastic bands for a vacancy's hops, then single points of the smaller cell in PET-OMat (63 atoms, at least 1 path, minima and saddles relaxed again with 319 atoms): 6.8 min on 16 vCPUs (AMD EPYC).", "The learned potential PET-MAD, finite-difference Hessian to precondition DFT's steps, 2 runs (63 atoms): 56 to 58 s each on 4 vCPUs (AMD EPYC).", "r²SCAN single point, 8 runs (63 atoms, 9 k-points, charged cell): 15 to 31 s each on 16 vCPUs (AMD EPYC), summing to 2.7 min.", "Together these used 6.8 vCPU-hours."]}}